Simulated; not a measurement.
{"property": "adsorption energy beyond DFT", "adsorbate": "HfCl4", "adsorbate_name": "hafnium tetrachloride", "adsorbate_formula": "Cl4Hf", "surface": "α-quartz SiO₂(0001) with 9.7 geminal silanols per nm²", "series": ["Adsorption of compounds of Hf on α-quartz SiO₂(0001) with 9.7 geminal silanols per nm², changing the ligands", "Adsorption of the compounds MCl4 on α-quartz SiO₂(0001) with 9.7 geminal silanols per nm², changing the central atom M", "Adsorption of HfCl4 on hydroxylated SiO₂, changing its form and face", "Adsorption of HfCl4 on α-quartz SiO₂(0001), changing how the surface is ended"], "definition": "The energy of the slab with one adsorbate, less those of the relaxed clean slab and the free adsorbate, so that a negative one means binding. It has no zero-point, thermal or spin–orbit term.", "slab": "The slab was cut from the bulk crystal, with five planes of Si. Its lowest layers are held at the bulk's places, and their cut bonds are capped with OH. Its top was annealed with the learned potential PET-MAD-S 1.6, and r²SCAN+rVV10 then chose among several forms. Its cell has 35 Si, 84 O and 28 H, and one adsorbate on one side, which is 0.70 per nm².", "structures": "A value beyond DFT is from single points on r²SCAN+rVV10's lattice and structures, and not at its own minimum. The structure with the adsorbate is the lowest found in which it stays whole, from poses that learned potentials proposed. Its Hf is bonded to 2 O of the surface. It accepts 1 hydrogen bond.", "methods": {"RPA": "Exact exchange and the RPA's correlation on PBEsol's orbitals, with PAW, cutoffs of 570 eV for the orbitals and 200 eV for the response, and the DFT code's own corrections for that cutoff and for the mesh. It takes the whole slab, without spin, in a cell 24 Å high, with the Γ point, and the free adsorbate in a box. rSE adds renormalised single excitations.", "CCSD(T)-corrected": "The slab's value in RPA+rSE, plus CCSD(T)'s less RPA+rSE's on the slab's atoms that lie round the adsorbate, which are cut alike from the clean slab. With H on their 9 cut bonds they make a cluster of 4 separate pieces, H4O3Si and 3 × H4O2Si. CCSD(T) is MP2, extrapolated from triple- and quadruple-zeta sets with half of the counterpoise correction, plus its difference from MP2 in the smaller set, with frozen cores, frozen natural orbitals and a tolerance of 1 meV. The sets are correlation-consistent, with diffuse functions on Cl and O, and core–valence ones on Hf, with a pseudopotential past Ni. The cluster's RPA is extrapolated like its MP2, and its functionals take the larger set.", "the functionals": "Plane-wave PAW DFT, with a dipole correction and Gaussian smearing of 0.01 eV, extrapolated to none. r²SCAN+rVV10 relaxed the slabs at a cutoff of 570 eV with the Γ point. rev-vdW-DF2, RPBE-D3, HSE06-D3 and ωB97M-V are self-consistent single points on those structures, at 510 eV (570 for ωB97M-V). D3 is the dftd3 library's, with zero damping for RPBE and Becke–Johnson damping for HSE06. The free adsorbate is in a box, at Γ. The DFT code's cutoffs are the middle of a smooth edge, and its single points have its search for lower electronic states. The slab's runs have no spin, and that with the adsorbate was tested for a magnetic state."}, "known_errors": {"beyond DFT": "This sort of face and adsorbate is unchecked against measurements. Against 14 measured energies of small molecules on hydroxylated silica, CCSD(T)-corrected erred by 0.43 eV (79%) on average, nearly all by binding too strongly, which missed our marks; r²SCAN+rVV10 erred by 0.51 eV (95%) in the same cases. All but one set a powder against the best site of one patch of glass, which is a hollow or a strained Si. In tests of convergence alone, a finer mesh or a higher response cutoff moved the RPA by 0.01 eV (1%) on average. A larger cluster moved the corrected value by 0.01 eV (1%). It also keeps the difference between RPA+rSE in plane waves and in Gaussians, which was 0.02 eV (2%) on average and 0.09 eV at most.", "the functionals": "Against 14 measured energies of small molecules on hydroxylated silica, r²SCAN+rVV10 failed our check. It missed them by 0.51 eV on average (95% of their mean), mostly binding too strongly, and changes between like cases by 0.30 eV (326%). The other methods' errors in the energies were 83% in rev-vdW-DF2, 78% in RPBE-D3, 101% in HSE06-D3 and 93% in ωB97M-V. All but one of those cases set a powder against the best site of a small patch of glass, which has deep hollows and strained Si. They leave out additions across a Si–O bond, by a rule made after the first results. On quartz, the one crystal, r²SCAN+rVV10's error was 5%. None of those adsorbates had Cl or Hf. In 76 adsorptions of molecules on silicon and, less often, its oxide and nitride, mostly weak ones, the mean differences from our values corrected to CCSD(T) were 8% (0.05 eV) for r²SCAN+rVV10, 10% for rev-vdW-DF2, 12% for ωB97M-V, 15% for RPBE-D3 and 17% for HSE06-D3. In 70 random cases, two searches that were at least as thorough as this one differed by over 0.05 eV in five (by up to 1.2 eV, or about 50%), and in a sixth only one of them found a minimum with the molecule whole. So a lower structure is missed in a few per cent or more. In 25 cases, 1.3 to 2 times the area moved the energy by 0.02 eV on average (1%), and 0.19 at most. In 27 cases on nine crystalline faces, a slab half as thick again moved it by 0.01 eV on average (1%) and 0.08 at most, but on rutile TiO₂(110) the thickness moved it by up to 0.3 eV (12%)."}, "adsorption_energy_eV": {"CCSD(T)-corrected": -1.15, "RPA+rSE": -1.22, "RPA": -0.97, "r²SCAN+rVV10": -1.2, "rev-vdW-DF2": -0.83, "RPBE-D3": -0.69, "HSE06-D3": -1.16, "ωB97M-V": -1.33}, "agreement": "All the methods agree on the sign.", "by_how_much_each_binds_more_than_that_CCSD(T)_value_percent": {"RPA+rSE": 6, "RPA": -16, "r²SCAN+rVV10": 4, "rev-vdW-DF2": -28, "RPBE-D3": -40, "HSE06-D3": 1, "ωB97M-V": 16}, "parts_of_RPA+rSE_eV": {"without_correlation": 0.17, "RPA_correlation": -1.14, "single_excitations": -0.25}, "the_cluster": {"adsorption_energy_on_it_alone_eV": {"r²SCAN+rVV10": -1.15, "ωB97M-V": -1.22, "Hartree–Fock": -0.27, "MP2": -1.17, "RPA": -0.94, "RPA+rSE": -1.2, "CCSD(T)": -1.12}, "the_slab's_CCSD(T)_value_with_r²SCAN+rVV10_in_place_of_RPA+rSE_eV": -1.18, "whole_counterpoise_correction_of_extrapolated_MP2_eV": 0.036, "largest_T1_diagnostic": 0.014, "structure": {"about": "In Å, with z along the outward normal. The cluster's last 9 H are its caps.", "adsorbate": ["Hf 0.00 0.00 0.00", "Cl 0.78 1.90 1.12", "Cl -0.53 -1.49 1.69", "Cl -2.23 0.75 -0.35", "Cl 2.26 -0.84 -0.32"], "cluster": ["O 1.74 -1.38 -3.34", "O -2.79 0.15 -3.36", "Si 0.55 -2.31 -2.79", "Si -0.34 2.53 -2.77", "Si 4.28 0.86 -2.79", "Si -4.04 -0.73 -2.83", "O -0.42 -1.49 -1.69", "O -1.21 3.45 -1.76", "O 3.36 1.72 -1.71", "O -4.98 0.14 -1.82", "H -1.39 -1.61 -1.84", "H -2.11 3.14 -1.55", "H 3.26 1.30 -0.84", "H -5.93 -0.06 -1.86", "O 0.41 1.26 -1.98", "O 5.05 -0.38 -2.13", "O 1.29 -3.57 -2.13", "H 1.38 1.37 -2.03", "H 4.64 -1.24 -1.88", "H 0.88 -4.43 -1.91", "H 2.04 -0.87 -4.09", "H -2.52 0.69 -4.11", "H -0.36 -2.57 -3.93", "H -1.18 2.12 -3.92", "H 0.82 3.30 -3.27", "H 3.37 0.59 -3.94", "H 5.38 1.73 -3.28", "H -4.87 -1.04 -4.01", "H -3.33 -1.88 -2.21"]}}, "run_times": ["r²SCAN+rVV10 and ωB97M-V on capped clusters or the free adsorbate, in a quadruple-zeta basis, in the DFT code (34 atoms): 13 s on one H100.", "r²SCAN+rVV10 and ωB97M-V on capped clusters or the free adsorbate, in a quadruple-zeta basis, in the DFT code (5 atoms): 5 s on 16 vCPUs (AMD EPYC).", "MP2 on capped clusters or the adsorbate, in triple- and quadruple-zeta bases, in the DFT code (34 atoms): 80 s on one H200.", "MP2 on capped clusters or the adsorbate, in triple- and quadruple-zeta bases, in the DFT code (5 atoms): 8 s on 16 vCPUs (AMD EPYC).", "the RPA on PBEsol's orbitals, for capped clusters or the adsorbate, in triple- and quadruple-zeta bases, in the DFT code (34 atoms): 76 s on one H200.", "the RPA on PBEsol's orbitals, for capped clusters or the adsorbate, in triple- and quadruple-zeta bases, in the DFT code (5 atoms): 8 s on 16 vCPUs (AMD EPYC).", "CCSD(T) on capped clusters or the free adsorbate, in a triple-zeta basis, in the DFT code (34 atoms): 30 s on one H200.", "CCSD(T) on capped clusters or the free adsorbate, in a triple-zeta basis, in the DFT code (5 atoms): 14 s on 16 vCPUs (AMD EPYC).", "the RPA on PBEsol's orbitals, in the DFT code (152 atoms): 76 s on one H200.", "the RPA on PBEsol's orbitals, in the DFT code (147 atoms): 77 s on one H100.", "the RPA on PBEsol's orbitals, for the free adsorbate, in the DFT code (5 atoms): 23 s on one H100."]}